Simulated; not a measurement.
{"formula": "ScSn2", "space_group": "I4_1/amd", "property": "electron–phonon coupling and superconductivity", "method": {"name": "Harmonic phonons and their coupling to the electrons by linear response in PBEsol, with spin–orbit coupling, and then the isotropic Eliashberg equations, with an assumed μ* of 0.13, the conventional value (arXiv:cond-mat/9604124), which we take at the phonons' root mean square energy", "program": "dft", "known_error": "In our tests on 11 heavy superconductors it gave 0.4 to 3.4 times the measured transition temperatures, and typically 0.8 times."}, "notes": ["The mesh of phonons stands for a supercell 13 Å wide. The electrons' smearing of 0.4 eV, with which the phonons were calculated, can hide a weak charge-density wave. For the sums over the Fermi surface, the phonons and their coupling were interpolated onto a much denser mesh.", "A transition temperature of zero means that none was found down to 0.1 K.", "Our own script gets the gap at 0 K, which is Δ and not 2Δ, from the isotropic transition by Mitrović's fit, the coherence length from that gap, and the penetration depth from λ and the plasma energy, as means over directions for a crystal without defects.", "It's in PBEsol since we don't run r²SCAN's linear response with spin–orbit coupling."], "caution": "Some of these results are doubtful; see the notes after them.", "structure": {"origin_choice": 2, "cell": {"a": 4.241, "c": 31.395}, "sites": [["Sc", "8e", 0, 0.25, 0.0491], ["Sn", "4a", 0, 0.75, 0.125], ["Sn", "4b", 0, 0.25, 0.375], ["Sn", "8e", 0, 0.25, 0.2174]], "relaxed_in": "r²SCAN", "starting_structure": "a measured one from the Crystallography Open Database"}, "values": {"electron_phonon_coupling_lambda": 0.4, "lambda_by_the_element_that_moves": {"Sc": 0.13, "Sn": 0.28}, "three_lowest_branches_share_of_lambda_percent": 13, "most_strongly_coupled_share_of_the_zone_that_gives_half_of_lambda_percent": 44, "superconducting_temperature_K": 0.25, "superconducting_temperature_at_other_mu_star_K": {"0.10": 0.6, "0.16": 0}, "superconducting_temperature_anisotropic_K": 0.27, "superconducting_temperature_by_mcmillans_formula_K": 0.3, "superconducting_temperature_by_allen_and_dynes_formula_K": 0.3, "superconducting_gap_meV": 0.038, "london_penetration_depth_nm": 57, "coherence_length_nm": 2100, "sommerfeld_coefficient_with_phonon_enhancement_mJ_per_K2_per_mol_of_formula_units": 4.9, "states_of_both_spins_at_fermi_level_per_eV_per_atom": 0.49, "plasma_energy_eV": 4.1, "root_mean_square_fermi_speed_1e6_m_per_s": 0.55, "coupling_weighted_logarithmic_mean_phonon_energy_meV": 13, "coupling_weighted_root_mean_square_phonon_energy_meV": 16, "lambda_times_mean_square_phonon_energy_meV2": 110, "phonon_energy_below_which_half_of_lambda_lies_meV": 14, "highest_phonon_energy_meV": 28}, "ground_state": {"method": "r²SCAN", "program": "dft", "energy_above_hull_meV_per_atom": 0, "magnetic_order": "none"}, "notes_on_the_results": {"notes": ["The values aren't for the structure given, but for the one to which it relaxes again in PBEsol without spin–orbit coupling, where its volume is 3.2% smaller.", "The anisotropic transition temperature is from equations that let the gap vary over the Fermi surface, and follow the density of states away from the Fermi level. At a quarter of that temperature, the middle 90% of the states at the Fermi level have gaps of 0.034 to 0.047 meV, a spread of 33% of their mean. With a transition under 1 K, that spread is unsure, and isn't among the values.", "With an eighth of the points on the mesh for the Fermi surface, λ comes out within 1%, and the transition within 0.1 K. The full mesh's density of states is within 3% of the converged one. The phonons' own mesh wasn't refined. The phonons were calculated directly at none of the wavevectors that would double the primitive cell, so an instability there could be missed."]}, "run_times": {"this_property": ["PBEsol single point, 2 runs (12 atoms): 9 s (324 k-points) and 11 s (49 k-points) on 4 vCPUs (Intel Xeon).", "PBEsol relaxation (12 atoms, 243 k-points, 5 steps): 18 s on 4 vCPUs (Intel Xeon 6975P-C).", "PBEsol+SOC DFPT electron–phonon coupling with its ground state, Boltzmann resistivity and Eliashberg equations (12 atoms, 243 k-points, 9-point q-mesh, 4,608-point fine k- and q-mesh): 74 min on 60 vCPUs (AMD EPYC).", "Together these used 74 vCPU-hours."]}}